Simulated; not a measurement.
{"formula": "K2SrPbO4", "space_group": "P2/m", "property": "electric field gradients and quadrupole couplings", "method": {"name": "r²SCAN", "program": "dft", "known_error": "In our tests on 74 crystals, 83 quadrupole couplings of various elements lay typically 10% from the measured ones, and within 25% four times in five, though small ones can be far off."}, "notes": ["The gradients are for atoms at rest. Vzz is the tensor's principal value of largest size. A coupling is the size of eQVzz/h, for the isotope's tabulated quadrupole moment Q (Stone, IAEA, INDC(NDS)-0833, 2021). A site's number counts its element's sites in the structure's order.", "Spin–orbit coupling is left out, which can move the gradients at and beside Pb. In our tests it moved some heavy elements' by next to nothing, and Bi's in Bi₂Se₃ by over half.", "We haven't compared a gradient at Pb with measurement, so the known error doesn't cover it.", "The remaining notes are on the crystal's structure and ground state.", "The gap in r²SCAN is typically 20 to 30% too narrow, by our tests."], "caution": "Some of these results are doubtful; see the notes after them.", "values": {"sites": {"K1": {"Vzz_1e21_V_per_m2": -2.79, "asymmetry": 0.61, "Vzz_axis": "at 39° to its shortest bond (to O)", "isotope": "39K", "quadrupole_coupling_size_MHz": 4.07, "highest_NQR_line_MHz": 2.16}, "K2": {"Vzz_1e21_V_per_m2": -5.04, "asymmetry": 0.53, "Vzz_axis": "at 37° to its shortest bond (to O)", "isotope": "39K", "quadrupole_coupling_size_MHz": 7.34, "highest_NQR_line_MHz": 3.84}, "Sr": {"Vzz_1e21_V_per_m2": 10.3, "asymmetry": 0.88, "isotope": "87Sr", "quadrupole_coupling_size_MHz": 75.7, "highest_NQR_line_MHz": 11.8}, "Pb": {"Vzz_1e21_V_per_m2": -30.6, "asymmetry": 0.51}, "O1": {"Vzz_1e21_V_per_m2": 12.9, "asymmetry": 0.11, "isotope": "17O", "quadrupole_coupling_size_MHz": 7.97, "highest_NQR_line_MHz": 2.39}, "O2": {"Vzz_1e21_V_per_m2": -8.59, "asymmetry": 0.68, "isotope": "17O", "quadrupole_coupling_size_MHz": 5.31, "highest_NQR_line_MHz": 1.48}}}, "structure": {"cell": {"a": 6.146, "b": 3.546, "c": 6.53, "beta": 108.72}, "sites": [["K", "1a", 0, 0, 0], ["K", "1e", 0.5, 0.5, 0], ["Sr", "1f", 0, 0.5, 0.5], ["Pb", "1g", 0.5, 0, 0.5], ["O", "2m", 0.2733, 0, 0.6914], ["O", "2n", 0.2857, 0.5, 0.2995]], "relaxed_in": "r²SCAN", "starting_structure": "a calculated one from the Alexandria database"}, "ground_state": {"method": "r²SCAN", "program": "dft", "energy_above_hull_meV_per_atom": 12, "magnetic_order": "none"}, "notes_on_the_results": {"notes": ["Where the asymmetry is near 1, Vzz's sign and axis say little."]}, "run_times": {"this_property": ["r²SCAN single point with electric field gradients (8 atoms, 280 k-points): 21 s on 4 vCPUs (Intel Xeon)."]}}